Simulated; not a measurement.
{"formula": "VMnNi6", "space_group": "P4/mmm", "property": "plasma frequency and Fermi velocity", "method": {"name": "r²SCAN", "program": "The DFT code and BoltzTraP2 26.3.1", "known_error": "In our tests on 28 metals, its plasma frequencies missed the measured ones by 13% in the median and were mostly too high, most of all in the magnets Fe and FeSn, at 1.7 and 2.6 times the measured."}, "notes": ["BoltzTraP2 interpolated the bands from 525 irreducible k-points. The sums over the Fermi surface are at 300 K, without spin–orbit coupling. The plasma frequency is Drude's, unscreened. All electrons are taken to have one mean free path λ, which isn't calculated. Correlations that make electrons heavier are left out.", "These are the figures of the magnetic order that is given, and can change much with that order.", "The remaining notes are on the crystal's structure and ground state.", "r²SCAN can give a metal moments that are too large, or that the real one lacks, and can choose the wrong order."], "structure": {"cell": {"a": 3.535, "c": 7.057}, "sites": [["V", "1a", 0, 0, 0], ["Mn", "1b", 0, 0, 0.5], ["Ni", "1c", 0.5, 0.5, 0], ["Ni", "1d", 0.5, 0.5, 0.5], ["Ni", "4i", 0, 0.5, 0.2426]], "relaxed_in": "r²SCAN", "starting_structure": "a calculated one from the Alexandria database"}, "values": {"plasma_frequency_eV": 3.0, "rms_fermi_velocity_1e5_m_per_s": 2.52, "resistivity_times_mean_free_path_1e-16_ohm_m2": 17.5, "lowest_plasma_frequency_eV": 2.37, "highest_plasma_frequency_eV": 3.27, "resistivity_times_mean_free_path_along_best_axis_1e-16_ohm_m2": 15.4, "resistivity_times_mean_free_path_along_worst_axis_1e-16_ohm_m2": 23.8, "spin_polarisation_of_current_percent": 15}, "ground_state": {"method": "r²SCAN", "program": "dft", "energy_above_hull_meV_per_atom": 10, "magnetic_order": "ferromagnetic"}, "notes_on_the_results": {"notes": ["The plasma frequency is 3.27 eV in the ab plane and 2.37 along c, with a root mean square of 3.00.", "The resistivity times λ is 15.4 × 10⁻¹⁶ Ω m² in the ab plane and 23.8 along c, with a harmonic mean of 17.5.", "The mean plasma frequency is 2.27 eV for the majority spin and 1.95 eV for the minority spin, which add in squares. In these sums the two spins have 0.15 and 0.45 states per eV and atom, with root-mean-square velocities of 3.85 and 1.89 × 10⁵ m/s. With one relaxation time, the current's spin polarisation is 15%, in favour of the majority spin."]}, "run_times": {"this_property": ["r²SCAN single point with band energies, 6 runs (8 atoms, 968 k-points, spin-polarised): from 13 s (bands at 93 k-points) to 22 s (bands at 320 k-points) on 16 vCPUs, summing to 1.7 min.", "BoltzTraP2, band interpolation and Boltzmann transport, 3 runs (8 atoms, 14 bands): from 6 s (93 irreducible k-points) to 9 s (525 irreducible k-points) on 4 vCPUs (AMD EPYC), summing to 22 s.", "Together these used 28 vCPU-minutes."]}}